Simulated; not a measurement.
{"film": "amorphous SiO₂ of low density", "gas": "Cl₂", "method": "Plane-wave PAW DFT in VASP 6.6.1, at Γ, in fixed periodic cells with one neutral molecule or atom of the gas. The learned potential PET-MAD-S 1.6, with D3, proposed the sites and paths, and chose the optimiser's steps. Any structure here was then relaxed on r²SCAN+rVV10's own forces, with a cutoff of 400 eV and VASP's standard PAW datasets for most non-metals. Those settings also gave the vibrations, and leave multiple bonds such as N₂'s about 1% too long. Energies are single points at those structures, with more accurate datasets and a cutoff of 600 eV, in r²SCAN+rVV10, rev-vdW-DF2, PBE0-D3(BJ) and r²SCAN. The last lacks long-range dispersion, and any of them may prefer another site or path than the first's. Spin is assumed to be absent. Energies have no zero-point or thermal term, unless they say so.", "cells": "The film is modelled by 5 periodic cells, with no surface, which were chosen from 12 for a low energy and a wide gap. Each was built from chosen groups, with no dangling bond, by Wooten, Winer and Weaire's bond switching on our own rough springs, at a chosen 1.8 g/cm³, so its chemistry is assumed, and a deposited film has more defects. The learned potential PET-MAD-S 1.6 then relaxed each, with or without a brief anneal, and kept whichever of 60 or more local disturbances lowered it, and r²SCAN+rVV10 relaxed it to zero stress. This case tried 5 of them, with their atoms relaxed again in VASP.", "check_against_measurements": "This case has no verdict of its own. r²SCAN+rVV10's medians, with zero-point energy, were compared with measurements by marks that were set beforehand. For He, Ne, H₂, O₂, Ar and N₂ in plain, melt-quenched amorphous SiO₂ they're 0.07 eV from silica glass's heats of solution on average, and five bind too strongly. That passes the mark of 0.1 eV, but is 64% of their mean size, so it shows little more than that they're small. SiO₂ of ordinary density that was built by bond switching does the same.", "known_errors": "These are in r²SCAN+rVV10, with percentages of the values' mean size. A case's cells scatter by 0.12 eV (33%) on average, as a standard deviation, so a median of five is itself rough. In cells of 22 films, nearly all of light elements, eight k-points, relaxing at the final settings, or single points in a second code (our DFT code) each moved the value by at most 0.006 eV (under 2%) on average, as did eight copies of the cell with one molecule, in the learned potential. A harder search from another seed found a site more than 0.05 eV lower in 1 of 30 cells, by 0.38 eV (57% of that one).", "film_alone": {"atoms_in_a_cell": {"Si": 36, "O": 72}, "density_g_per_cm3": 1.95, "median_gap_at_Γ_eV": {"r²SCAN+rVV10": 6.31, "rev-vdW-DF2": 5.48, "PBE0-D3(BJ)": 8.24, "r²SCAN": 6.42}}, "definitions": "A cell's energy of solution is that of moving one molecule or atom from the vacuum to the lowest site found in that cell, and is negative where it binds. The gas has to stay whole, with no new covalent bond, though it may bind to a metal's ion, and H₂O, NH₃, HF and H₂ to any cation. The potential relaxed it from dozens of starts in each cell, and r²SCAN+rVV10 from the lowest few of those. A real film also has rare sites that cells so small lack, which could hold the first of a gas more tightly. The gas's vibrations are harmonic, with the film held. One whose force constant is negative or under 0.05 eV/Å² is listed as soft, and is raised to that wherever it's used. The film's strain energy is that of its atoms as they stand, with the gas taken away, minus the relaxed film's. Two of the film's atoms count as bonded up to 0.33 Å beyond their covalent radii's sum, but not a metal to a metal, Si or Ge, nor two cations that only share an edge. A bond is listed as broken or made only if their distance also changes by more than 0.5 Å.", "cells_with_a_value": 5, "free_gas_in_r²SCAN+rVV10": {"bonds_Å": [1.98], "wavenumbers_per_cm": [560]}, "median_energy_of_solution_eV": {"r²SCAN+rVV10": -0.52, "rev-vdW-DF2": -0.48, "PBE0-D3(BJ)": -0.5, "r²SCAN": -0.2}, "methods_with_dispersion_agree": {"on_the_sign": true, "spread_eV": 0.04, "as_a_percent_of_r²SCAN+rVV10's": 8}, "r²SCAN+rVV10's_median_with_the_gas's_zero-point_energy_eV": -0.5, "by_cell": {"cell 1": {"energy_above_the_free_gas_eV": {"r²SCAN+rVV10": -0.54, "rev-vdW-DF2": -0.49, "PBE0-D3(BJ)": -0.52, "r²SCAN": -0.2}, "r²SCAN+rVV10": {"zero-point_energy_above_the_free_gas's_eV": 0.02, "gas's_wavenumbers_per_cm": [30, 50, 60, 70, 100, 540], "gas's_bonds_Å": [1.986], "nearest_contacts_Å": "Cl···O 3.14, Cl···O 3.16, Cl···O 3.30, Cl···O 3.30, Cl···O 3.40, Cl···O 3.46", "gas's_Bader_charge": 0.01, "from_its_centre_to_the_untouched_film's_nearest_atom_Å": 3.13, "film's_largest_move_Å": "O 0.04", "film's_strain_energy_eV": 0.01, "film's_bonds_changed": "none", "gas's_atoms_from_its_centre_Å": "Cl -0.43 -0.85 -0.28; Cl 0.43 0.85 0.28", "film's_atoms_within_4_Å_of_that_centre": "O -2.74 1.56 -0.31; O -3.18 -0.12 1.69; O 1.10 0.02 -3.47; O 2.74 1.43 -2.00; O -1.46 -1.56 3.09; Si -3.76 0.46 0.32; O 2.99 -1.14 -2.05; Si -2.26 3.09 -0.43; O -1.21 3.33 -1.62; Si 2.59 0.13 -2.94"}}, "cell 2": {"energy_above_the_free_gas_eV": {"r²SCAN+rVV10": -0.56, "rev-vdW-DF2": -0.55, "PBE0-D3(BJ)": -0.55, "r²SCAN": -0.25}, "r²SCAN+rVV10": {"zero-point_energy_above_the_free_gas's_eV": 0.02, "gas's_wavenumbers_per_cm": ["soft", 20, 60, 70, 100, 530], "gas's_bonds_Å": [1.991], "nearest_contacts_Å": "Cl···O 2.79, Cl···O 3.09, Cl···O 3.58, Cl···Si 3.60, Cl···O 3.64, Cl···O 3.64", "gas's_Bader_charge": -0.02, "from_its_centre_to_the_untouched_film's_nearest_atom_Å": 3.65, "film's_largest_move_Å": "O 0.02", "film's_strain_energy_eV": 0.01, "film's_bonds_changed": "none", "gas's_atoms_from_its_centre_Å": "Cl 0.56 -0.78 -0.26; Cl -0.56 0.78 0.26", "film's_atoms_within_4_Å_of_that_centre": "O -2.73 -2.06 1.26; O 2.35 -2.76 -1.07; O 1.50 1.16 -3.27; O 3.30 1.69 -1.19"}}, "cell 3": {"energy_above_the_free_gas_eV": {"r²SCAN+rVV10": -0.52, "rev-vdW-DF2": -0.48, "PBE0-D3(BJ)": -0.5, "r²SCAN": -0.22}, "r²SCAN+rVV10": {"zero-point_energy_above_the_free_gas's_eV": 0.02, "gas's_wavenumbers_per_cm": [30, 40, 60, 80, 90, 530], "gas's_bonds_Å": [1.991], "nearest_contacts_Å": "Cl···O 2.91, Cl···O 2.99, Cl···O 3.35, Cl···O 3.57, Cl···O 3.63, Cl···O 3.68", "gas's_Bader_charge": -0.02, "from_its_centre_to_the_untouched_film's_nearest_atom_Å": 3.52, "film's_largest_move_Å": "O 0.04", "film's_strain_energy_eV": 0.01, "film's_bonds_changed": "none", "gas's_atoms_from_its_centre_Å": "Cl 0.04 -0.81 0.58; Cl -0.04 0.81 -0.58", "film's_atoms_within_4_Å_of_that_centre": "O -3.52 0.21 0.01; O 2.82 1.44 1.65; O -2.45 2.32 1.20; O -3.03 -2.18 -0.95; O 0.79 2.69 2.69; O 0.31 -3.39 1.89; O -0.82 2.99 -2.47"}}, "cell 4": {"energy_above_the_free_gas_eV": {"r²SCAN+rVV10": -0.48, "rev-vdW-DF2": -0.42, "PBE0-D3(BJ)": -0.46, "r²SCAN": -0.15}, "r²SCAN+rVV10": {"zero-point_energy_above_the_free_gas's_eV": 0.02, "gas's_wavenumbers_per_cm": [30, 40, 50, 60, 90, 550], "gas's_bonds_Å": [1.984], "nearest_contacts_Å": "Cl···O 3.18, Cl···O 3.27, Cl···O 3.34, Cl···O 3.35, Cl···O 3.44, Cl···O 3.46", "gas's_Bader_charge": 0.01, "from_its_centre_to_the_untouched_film's_nearest_atom_Å": 3.24, "film's_largest_move_Å": "O 0.05", "film's_strain_energy_eV": 0.0, "film's_bonds_changed": "none", "gas's_atoms_from_its_centre_Å": "Cl -0.87 -0.33 -0.34; Cl 0.87 0.33 0.34", "film's_atoms_within_4_Å_of_that_centre": "O -1.04 -1.51 2.71; O 0.07 2.51 -2.20; O 0.38 0.16 -3.41; O -1.93 3.12 -0.70; Si -0.40 1.57 -3.41; O -1.31 -3.51 0.96; Si -0.49 3.64 -1.20; O -0.81 0.85 3.70; O 0.50 3.86 0.05; O -0.17 3.07 2.49; Si -1.86 -0.36 3.49"}}, "cell 5": {"energy_above_the_free_gas_eV": {"r²SCAN+rVV10": -0.51, "rev-vdW-DF2": -0.46, "PBE0-D3(BJ)": -0.5, "r²SCAN": -0.16}, "r²SCAN+rVV10": {"zero-point_energy_above_the_free_gas's_eV": 0.02, "gas's_wavenumbers_per_cm": [30, 40, 60, 70, 110, 540], "gas's_bonds_Å": [1.986], "nearest_contacts_Å": "Cl···O 2.95, Cl···O 3.28, Cl···O 3.29, Cl···O 3.31, Cl···O 3.40, Cl···Si 3.48", "gas's_Bader_charge": 0.0, "from_its_centre_to_the_untouched_film's_nearest_atom_Å": 3.26, "film's_largest_move_Å": "O 0.04", "film's_strain_energy_eV": 0.01, "film's_bonds_changed": "none", "gas's_atoms_from_its_centre_Å": "Cl 0.94 0.30 -0.04; Cl -0.94 -0.30 0.04", "film's_atoms_within_4_Å_of_that_centre": "O -1.14 1.88 -2.44; O 0.37 -0.01 3.38; O -0.08 -2.43 2.38; O -1.25 -0.62 -3.22; Si 0.89 -1.56 3.36; Si -0.80 0.87 -3.63; O 0.07 3.84 0.31; O 2.15 -1.14 -3.00; O -2.04 2.90 1.63; O -3.71 -1.33 0.03"}}}, "run_times": ["r²SCAN+rVV10 relaxation and vibrations of the free gas, in VASP (2 atoms): 328 s on 16 vCPUs (AMD EPYC).", "single points in r²SCAN+rVV10, then rev-vdW-DF2, then r²SCAN, then PBE0-D3(BJ), in VASP, 16 runs (2 to 110 atoms): 321 to 2,291 s each on 16 vCPUs (AMD EPYC, Intel Xeon).", "r²SCAN+rVV10 relaxation of the film alone, in VASP, 6 runs (108 atoms): 182 to 556 s each on 16 vCPUs (AMD EPYC, Intel Xeon).", "the search for sites and paths with the learned potential PET-MAD-S 1.6, 5 runs (110 atoms): 920 to 5,201 s each on 16 vCPUs (Intel Xeon).", "r²SCAN+rVV10 relaxation of the gas at a site, in VASP, 20 runs (110 atoms): 157 to 575 s each on 16 vCPUs (AMD EPYC, Intel Xeon).", "r²SCAN+rVV10 search for the saddle at a top, in VASP, 20 runs (110 atoms): 312 to 2,273 s each on 16 vCPUs (AMD EPYC, Intel Xeon).", "r²SCAN+rVV10 relaxations from both sides of the highest top, in VASP, 5 runs (110 atoms): 559 to 1,515 s each on 16 vCPUs (AMD EPYC, Intel Xeon).", "single points in r²SCAN+rVV10, in VASP, 10 runs (108 atoms): 276 to 547 s each on 16 vCPUs (AMD EPYC, Intel Xeon).", "r²SCAN+rVV10 vibrations of the gas in the held film, in VASP, 10 runs (110 atoms): 653 to 2,199 s each on 16 vCPUs (AMD EPYC, Intel Xeon)."]}